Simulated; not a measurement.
{"formula": "Li2TlSbCl6", "space_group": "R-3", "property": "refractive index and optical absorption", "method": {"name": "r²SCAN with spin–orbit coupling, by independent particles, with the shift that would give HSE06's gap without the coupling, and without excitons, local fields or phonons", "program": "dft", "known_error": "In our tests it missed 15 measured gaps of compounds of Tl, Pb or Bi by 0.4 eV on average, mostly too low, and eight refractive indices were 4% too high."}, "notes": ["Each transition is smeared by 0.1 eV, which limits how well an onset is placed.", "In our tests on five halides of Tl or Pb, HSE06's gap with the coupling was 0.4 to 1.0 eV narrower than the measured one.", "The remaining notes are on the crystal's structure and ground state.", "Without spin–orbit coupling, the gap in r²SCAN+rVV10 of a halide of Tl or Pb is typically about 10% too narrow.", "With spin–orbit coupling a gap in r²SCAN+rVV10 is usually too narrow, so it needn't be nearer the real one than the gap without."], "values": {"refractive_index_at_long_wavelengths": 1.95, "electronic_permittivity": 3.8, "refractive_index_at_589_nm": 2.04, "refractive_index_at_589_nm_by_polarisation": {"across c": 2.03, "along c": 2.06}, "birefringence_at_long_wavelengths": 0.022, "birefringence_at_589_nm": 0.031, "abbe_number": 13, "onset_of_direct_absorption_at_1_per_μm_eV": 3.25, "onset_above_band_gap_eV": 0.04, "onset_of_direct_absorption_at_10_per_μm_eV": 3.73, "direct_absorption_at_589_nm_per_μm": 0, "efficiency_of_an_ideal_solar_cell_0.5_μm_thick_by_direct_absorption_percent": 2.4}, "structure": {"cell": {"a": 6.507, "c": 22.687}, "sites": [["Li", "6c", 0, 0, 0.1705], ["Tl", "3a", 0, 0, 0], ["Sb", "3b", 0, 0, 0.5], ["Cl", "18f", -0.0021, 0.3413, 0.5637]], "relaxed_in": "r²SCAN+rVV10", "starting_structure": "a calculated one from the Alexandria database"}, "ground_state": {"method": "r²SCAN+rVV10", "program": "dft", "energy_above_hull_meV_per_atom": 50, "magnetic_order": "none"}, "notes_on_the_results": {"notes": ["Every transition is moved up by 0.44 eV, which without the coupling would make the least direct gap 3.55 eV, as in HSE06. The coupling narrows r²SCAN's least direct gap by 0.34 eV, to 2.77 eV, which the shift makes 3.21 eV. It narrows r²SCAN's band gap by 0.34 eV, and the same change turns the 3.55 eV in HSE06 into 3.21 eV.", "The polarisations' onsets lie close together: their spread, from where one reaches 1 per μm to where all do, is 0.02 eV.", "Up to 10 eV, the mean ε₂, smoothed by 0.1 eV, has peaks of 3.1 at 4.0 eV, 3.3 at 4.6 eV, 5.1 at 6.2 eV and 2.8 at 7.7 eV.", "Without the coupling, by the same functional and shift, absorption would reach 1 per μm at 3.62 eV, which is 0.07 eV above its band gap of 3.55 eV; the spread between polarisations would be 0.18 eV; the index at 589 nm would be 2.02; the Abbe number would be 14.7; a film's efficiency would be 0.9%."]}, "run_times": {"this_property": ["r²SCAN single point, 2 runs (10 atoms): 6 s (36 k-points) and 12 s (196 k-points) on 4 vCPUs (Intel Xeon).", "r²SCAN single point with band energies, 2 runs (10 atoms, 36 k-points): 6 s (bands at 25 k-points) and 12 s (bands at 50 k-points) on 4 vCPUs.", "HSE06 single point with band energies (10 atoms, 25 k-points, bands at 4 k-points): 17 s on 16 vCPUs (Intel Xeon).", "r²SCAN+SOC single point with band energies (10 atoms, 36 k-points, with a search for the band edges over many further k-points): 6 s on 16 vCPUs (Intel Xeon).", "r²SCAN+SOC single point with independent-particle optics (10 atoms, 81 k-points, 2,187-point k-mesh for the optics, 176 bands): 5.9 min on 16 vCPUs (Intel Xeon).", "r²SCAN single point with independent-particle optics (10 atoms, 81 k-points, 2,187-point k-mesh for the optics, 88 bands): 24 s on 16 vCPUs (Intel Xeon).", "r²SCAN single point with independent-particle optics (10 atoms, 81 k-points, 88 bands, k·p interpolation between the k-points): 26 s on 4 vCPUs (AMD EPYC).", "Together these used 1.9 vCPU-hours."]}}